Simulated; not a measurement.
{"formula": "Ca3In11", "space_group": "Immm", "property": "electric field gradients and quadrupole couplings", "method": {"name": "r²SCAN", "program": "dft", "known_error": "In our tests on 74 crystals, 83 quadrupole couplings of various elements lay typically 10% from the measured ones, and within 25% four times in five, though small ones can be far off."}, "notes": ["The gradients are for atoms at rest. Vzz is the tensor's principal value of largest size. A coupling is the size of eQVzz/h, for the isotope's tabulated quadrupole moment Q (Stone, IAEA, INDC(NDS)-0833, 2021). A site's number counts its element's sites in the structure's order.", "Spin–orbit coupling is left out, which can move the gradients at and beside In. In our tests it moved some heavy elements' by next to nothing, and Bi's in Bi₂Se₃ by over half."], "caution": "Some of these results are doubtful; see the notes after them.", "values": {"sites": {"Ca1": {"Vzz_1e21_V_per_m2": 1.21, "asymmetry": 0.09, "isotope": "43Ca", "quadrupole_coupling_size_MHz": 1.19, "highest_NQR_line_MHz": 0.255}, "Ca2": {"Vzz_1e21_V_per_m2": 0.59, "asymmetry": 0.22, "isotope": "43Ca", "quadrupole_coupling_size_MHz": 0.579, "highest_NQR_line_MHz": 0.123}, "In1": {"Vzz_1e21_V_per_m2": 4.91, "asymmetry": 0.95, "Vzz_axis": "along b", "isotope": "115In", "quadrupole_coupling_size_MHz": 91.7, "highest_NQR_line_MHz": 14.1}, "In2": {"Vzz_1e21_V_per_m2": 3.59, "asymmetry": 0.17, "Vzz_axis": "along a", "isotope": "115In", "quadrupole_coupling_size_MHz": 67.0, "highest_NQR_line_MHz": 11.1}, "In3": {"Vzz_1e21_V_per_m2": -6.03, "asymmetry": 0.66, "Vzz_axis": "at 47° to its shortest bond (to In)", "isotope": "115In", "quadrupole_coupling_size_MHz": 112, "highest_NQR_line_MHz": 18.1}, "In4": {"Vzz_1e21_V_per_m2": 2.47, "asymmetry": 0.5, "Vzz_axis": "towards a neighbouring In", "isotope": "115In", "quadrupole_coupling_size_MHz": 46.1, "highest_NQR_line_MHz": 7.53}}}, "structure": {"cell": {"a": 4.77, "b": 11.469, "c": 13.849}, "sites": [["Ca", "2a", 0, 0, 0], ["Ca", "4i", 0, 0, 0.3091], ["In", "2d", 0.5, 0, 0.5], ["In", "4h", 0, 0.1897, 0.5], ["In", "8l", 0, 0.2787, 0.149], ["In", "8l", 0, 0.3766, 0.3469]], "relaxed_in": "r²SCAN", "starting_structure": "a calculated one from the Alexandria database"}, "ground_state": {"method": "r²SCAN", "program": "dft", "energy_above_hull_meV_per_atom": 34, "magnetic_order": "none"}, "notes_on_the_results": {"notes": ["At In1, a coarser mesh of k-points changes the gradient by 5%.", "At In4, a coarser mesh of k-points changes the gradient by 7%.", "By Löwdin's projections, In1's p orbital along the axis of Vzz holds 0.56 electrons, and the two across it 0.69 each on average; In2's p orbital along the axis of Vzz holds 0.62 electrons, and the two across it 0.69 each on average; In3's p orbital along the axis of Vzz holds 0.76 electrons, and the two across it 0.62 each on average. These counts move charge from anions to cations, so they compare only between sites with like neighbours, and to about 0.03 electron. In our tests an imbalance of under 0.2 electron followed the gradient poorly.", "At Ca1 and Ca2, a coarser mesh of k-points may change the gradient by up to a quarter, or by 0.04 × 10²¹ V/m² where it is small.", "Where the asymmetry is near 1, Vzz's sign and axis say little."]}, "run_times": {"this_property": ["r²SCAN single point with electric field gradients, 2 runs (14 atoms): 8 s (288 k-points) and 33 s (640 k-points) on 16 vCPUs.", "r²SCAN single point (14 atoms, 288 k-points): 27 s on 16 vCPUs (Intel Xeon).", "Together these used 18 vCPU-minutes."]}}